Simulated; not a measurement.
{"formula": "Cu2CdGeSeS3", "space_group": "Cm", "property": "Seebeck coefficient against doping and temperature", "of": {"carriers": "electrons"}, "method": {"name": "Boltzmann equation at a constant relaxation time, on r²SCAN's bands with spin–orbit coupling", "program": "The DFT code and BoltzTraP2 26.3.1", "known_error": "In our tests on 18 doped crystals with gaps under 1 eV in r²SCAN, it missed 76 measured coefficients by 24 μV/K in the median, and nine in ten by under 100."}, "notes": ["BoltzTraP2 interpolated the bands from 567 k-points that symmetry leaves distinct, and misses further points near the edges by about 1 meV.", "Each mass is that of one parabolic band with as many electrons and the same conductivity or Seebeck coefficient. Those are of the electrons alone, and count the undoped crystal's own among them.", "The values without an axis are for grains of all orientations side by side. In so low a symmetry the axes are the conductivity's principal ones, which are found anew at each doping and temperature.", "While one sign of carrier conducts, the coefficient depends on how the relaxation time changes with energy, and not on its length. The second set of values has scattering in proportion to the density of states, which in doped crystals missed measurements by more, nearly always falling short, and sometimes had the wrong sign.", "Doping only moves the Fermi level in the static crystal's bands, which is crude at 10²¹ per cm³. Phonon drag and polarons are left out, and whether the crystal can be so doped or so heated isn't calculated.", "The remaining notes are on the crystal's structure and ground state.", "r²SCAN puts Cu's and Ag's filled d levels too high, so such a compound's gap is typically 0.6 to 1.1 eV too narrow, and can close."], "caution": "Some of these results are doubtful; see the notes after them.", "structure": {"cell": {"a": 7.872, "b": 7.862, "c": 6.581, "beta": 126.17}, "sites": [["Cu", "4b", 0, 0.2353, 0], ["Cd", "2a", 0.4909, 0, 0.4775], ["Ge", "2a", 0.9838, 0, 0.4829], ["Se", "2a", 0.3571, 0, 0.762], ["S", "2a", 0.8914, 0, 0.7488], ["S", "4b", 0.3561, 0.2743, 0.2184]], "relaxed_in": "r²SCAN", "starting_structure": "a calculated one from the Open Quantum Materials Database"}, "values": {"net_doping_per_cm3": [1e+18, 1e+19, 1e+20, 1e+21], "seebeck_coefficient_microvolt_per_K": {"300 K": [-231, -84, -29, null], "600 K": [-325, -153, -68, null], "900 K": [-267, -211, -109, null]}, "seebeck_coefficient_with_scattering_by_density_of_states_microvolt_per_K": {"300 K": [-175, -41, 8, null], "600 K": [-259, -89, 11, null], "900 K": [-265, -132, -1, null]}, "seebeck_coefficient_by_axis_microvolt_per_K": {"best conducting": {"300 K": [-230, -83, -28, null], "600 K": [-324, -152, -63, null], "900 K": [-276, -207, -98, null]}, "second": {"300 K": [-231, -84, -30, null], "600 K": [-326, -153, -72, null], "900 K": [-253, -212, -117, null]}, "third": {"300 K": [-231, -85, -30, null], "600 K": [-326, -154, -70, null], "900 K": [-270, -214, -113, null]}}, "conductivity_over_relaxation_time_1e18_per_ohm_m_s": {"300 K": [0.2, 1.7, 10, null], "600 K": [0.17, 1.6, 9.7, null], "900 K": [0.28, 1.4, 8.9, null]}, "conductivity_over_relaxation_time_by_axis_1e18_per_ohm_m_s": {"best conducting": {"300 K": [0.23, 1.9, 11, null], "600 K": [0.19, 1.7, 10, null], "900 K": [0.31, 1.5, 9.4, null]}, "second": {"300 K": [0.19, 1.6, 9.7, null], "600 K": [0.17, 1.5, 9.4, null], "900 K": [0.27, 1.3, 8.8, null]}, "third": {"300 K": [0.19, 1.6, 9.5, null], "600 K": [0.16, 1.5, 9.2, null], "900 K": [0.27, 1.3, 8.5, null]}}, "undoped_seebeck_coefficient_microvolt_per_K": {"600 K": -339, "900 K": -216}, "undoped_seebeck_coefficient_with_scattering_by_density_of_states_microvolt_per_K": {"600 K": -472, "900 K": -297}, "undoped_seebeck_coefficient_by_axis_microvolt_per_K": {"best conducting": {"600 K": -356, "900 K": -236}, "second": {"600 K": -303, "900 K": -188}, "third": {"600 K": -355, "900 K": -223}}, "undoped_conductivity_over_relaxation_time_1e18_per_ohm_m_s": {"600 K": 0.016, "900 K": 0.21}, "undoped_conductivity_over_relaxation_time_by_axis_1e18_per_ohm_m_s": {"best conducting": {"600 K": 0.018, "900 K": 0.23}, "second": {"600 K": 0.016, "900 K": 0.2}, "third": {"600 K": 0.015, "900 K": 0.2}}, "undoped_carriers_of_each_sign_per_cm3": {"600 K": 8e+16, "900 K": 1.2e+18}, "fermi_level_above_the_conduction_band_bottom_eV": {"300 K": [0.0, 0.12, 0.4, null], "600 K": [-0.06, 0.09, 0.38, null], "900 K": [-0.11, 0.04, 0.34, null]}, "conductivity_mass_in_electron_masses": {"300 K": [0.14, 0.17, 0.28, null], "600 K": [0.16, 0.18, 0.29, null], "900 K": [0.19, 0.21, 0.32, null]}, "seebeck_mass_in_electron_masses": {"300 K": [0.12, 0.14, 0.21, null], "600 K": [0.14, 0.15, 0.25, null], "900 K": [0.16, 0.17, 0.29, null]}, "highest_power_factor_over_relaxation_time_1e10_W_per_m_K2_s": {"300 K": 2.1, "600 K": 8.2, "900 K": 17}, "doping_at_that_power_factor_per_cm3": {"300 K": 2e+20, "600 K": 2e+20, "900 K": 3e+20}, "seebeck_coefficient_at_that_power_factor_microvolt_per_K": {"300 K": -37, "600 K": -70, "900 K": -96}, "with_a_coefficient_of_at_least_100_microvolt_per_K": {"highest_power_factor_over_relaxation_time_1e10_W_per_m_K2_s": {"300 K": 1.3, "600 K": 3.7, "900 K": 15}, "doping_at_that_power_factor_per_cm3": {"300 K": 4e+18, "600 K": 2e+19, "900 K": 2e+20}, "seebeck_coefficient_at_that_power_factor_microvolt_per_K": {"300 K": -135, "600 K": -128, "900 K": -100}}, "gap_of_these_bands_eV": 0.61}, "ground_state": {"method": "r²SCAN", "program": "dft", "energy_above_hull_meV_per_atom": 14, "magnetic_order": "none"}, "notes_on_the_results": {"notes": ["The undoped crystal's own electrons and holes change the coefficient by 10 μV/K or more up to 10¹⁸ per cm³ at 900 K, and the second set's often at heavier doping and lower temperature too. Those values hang on the gap, and on giving electrons and holes the same relaxation time. r²SCAN usually makes a gap too narrow. HSE06 gives these bands a gap of 1.40 eV.", "The bands have a gap of 0.61 eV, against a gap of 0.61 eV without spin–orbit coupling.", "Within 0.3 eV of their bottom, the conduction bands have minima at Γ (one valley).", "The undoped values hang on the gap, and the coefficient above all on the assumption that electrons and holes have the same relaxation time. At 600 K they hold only for a perfect crystal, since a real one's defects can outnumber so few carriers. At 300 K the gap is too wide for the sums to give them.", "A null Seebeck coefficient at one doping is where the Fermi level would lie over 0.5 eV beyond the gap, which wasn't calculated.", "The highest power factor is sought among the dopings of 10¹⁷ to 10²¹ per cm³ that give the coefficient the carriers' own sign, and leave the Fermi level within 0.5 eV of the gap. At 300, 600 and 900 K it is still rising at one of those limits. At 300, 600 and 900 K its coefficient is under 100 μV/K in size, so the carriers' own conduction of heat would leave a poor thermoelectric."]}, "run_times": {"this_property": ["r²SCAN+SOC single point with band energies, 4 runs (8 atoms, 120 k-points): from 21 s (bands at 40 k-points) to 90 s (bands at 262 k-points) on 16 vCPUs (AMD EPYC), summing to 3.5 min.", "BoltzTraP2, band interpolation and Boltzmann transport (8 atoms, 12 bands, 567 irreducible k-points): 38 s on 4 vCPUs (AMD EPYC).", "BoltzTraP2, band interpolation and search for valleys (8 atoms, 12 bands, 567 irreducible k-points): 31 s on 4 vCPUs (AMD EPYC).", "Together these used 60 vCPU-minutes."]}}